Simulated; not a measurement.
{"formula": "La2AlSi", "space_group": "P2_1/m", "property": "altermagnetism and spin splitting", "method": {"name": "r²SCAN", "program": "dft", "known_error": "Its classing of a given order agreed with a second analysis for all 137 antiferromagnets in our tests, so it is as sure as the calculated order and structure."}, "notes": ["In the calculated order, spins are parallel out to 7.50 Å, and opposed in all of the La2–La2 pairs at 7.70 Å and in none at 8.33 Å. An element's sites are numbered as they come in the structure. The real crystal's pattern can be another.", "The remaining notes are on the crystal's structure and ground state.", "r²SCAN can give a metal moments that are too large, or that the real one lacks, and can choose the wrong order."], "values": {"is_altermagnet": false, "largest_spin_moment_within_a_sphere_μB": 0.17}, "structure": {"cell": {"a": 6.234, "b": 4.164, "c": 9.024, "beta": 108.07}, "sites": [["La", "2e", 0.2076, 0.25, 0.4256], ["La", "2e", 0.7178, 0.25, 0.9317], ["Al", "2e", 0.6532, 0.25, 0.2806], ["Si", "2e", 0.1507, 0.25, 0.7852]], "relaxed_in": "r²SCAN", "starting_structure": "a calculated one from the Alexandria database"}, "ground_state": {"method": "r²SCAN", "program": "dft", "energy_above_hull_meV_per_atom": 0, "magnetic_order": "antiferromagnetic"}, "notes_on_the_results": {"notes": ["It isn't an altermagnet, since a translation takes one spin's atoms to the other's, which makes the two spins' bands the same at every k-point. None of the orders that were searched is one."]}}